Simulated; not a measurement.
{"formula": "RbAlO2", "space_group": "Fd-3m", "property": "Seebeck coefficient against doping and temperature", "of": {"carriers": "electrons"}, "method": {"name": "Boltzmann equation at a constant relaxation time, on HSE06's bands with spin–orbit coupling, as our own script fitted them to its levels and r²SCAN's", "program": "The DFT code and BoltzTraP2 26.3.1", "known_error": "In our only tests with gaps over 1 eV in r²SCAN, on three oxides and TiCoSb, whose gaps reach 2.2 eV, it fell short of all 14 measured coefficients, typically by a third."}, "notes": ["BoltzTraP2 interpolated the bands from 72 k-points that symmetry leaves distinct, and misses further points near the edges by about 1 meV.", "Each mass is that of one parabolic band with as many electrons and the same conductivity or Seebeck coefficient.", "While one sign of carrier conducts, the coefficient depends on how the relaxation time changes with energy, and not on its length. The second set of values has scattering in proportion to the density of states, which in doped crystals missed measurements by more, nearly always falling short, and sometimes had the wrong sign.", "The highest power factor is sought among the dopings of 10¹⁷ to 10²¹ per cm³ that give the coefficient the carriers' own sign, and leave the Fermi level within 0.5 eV of the gap.", "Doping only moves the Fermi level in the static crystal's bands, which is crude at 10²¹ per cm³. Phonon drag and polarons are left out, and whether the crystal can be so doped or so heated isn't calculated.", "The remaining notes are on the crystal's structure and ground state.", "A real form can lie above another if it is made at high pressure or temperature. DFT can also misrank two forms, as r²SCAN puts rutile above anatase, and hcp Co above bcc.", "The gap in r²SCAN is typically 20 to 30% too narrow, by our tests."], "caution": "Some of these results are doubtful; see the notes after them.", "values": {"net_doping_per_cm3": [1e+18, 1e+19, 1e+20, 1e+21], "seebeck_coefficient_microvolt_per_K": {"300 K": [-373, -185, -54, null], "600 K": [-462, -268, -102, null], "900 K": [-516, -319, -141, null]}, "seebeck_coefficient_with_scattering_by_density_of_states_microvolt_per_K": {"300 K": [-324, -145, -35, null], "600 K": [-415, -223, -70, null], "900 K": [-467, -272, -102, null]}, "conductivity_over_relaxation_time_1e18_per_ohm_m_s": {"300 K": [0.071, 0.71, 6.8, null], "600 K": [0.07, 0.69, 6.7, null], "900 K": [0.068, 0.68, 6.6, null]}, "fermi_level_above_the_conduction_band_bottom_eV": {"300 K": [-0.04, 0.03, 0.19, null], "600 K": [-0.15, -0.02, 0.18, null], "900 K": [-0.27, -0.08, 0.16, null]}, "conductivity_mass_in_electron_masses": {"300 K": [0.4, 0.4, 0.41, null], "600 K": [0.4, 0.41, 0.42, null], "900 K": [0.41, 0.41, 0.43, null]}, "seebeck_mass_in_electron_masses": {"300 K": [0.39, 0.39, 0.4, null], "600 K": [0.39, 0.39, 0.4, null], "900 K": [0.4, 0.4, 0.4, null]}, "highest_power_factor_over_relaxation_time_1e10_W_per_m_K2_s": {"300 K": 2.6, "600 K": 7.3, "900 K": 13}, "doping_at_that_power_factor_per_cm3": {"300 K": 2e+19, "600 K": 6e+19, "900 K": 1e+20}, "seebeck_coefficient_at_that_power_factor_microvolt_per_K": {"300 K": -131, "600 K": -132, "900 K": -136}, "gap_of_these_bands_eV": 5.09}, "structure": {"origin_choice": 2, "cell": {"a": 8.024}, "sites": [["Rb", "8a", 0.125, 0.125, 0.125], ["Al", "8b", 0.375, 0.375, 0.375], ["O", "16d", 0.5, 0.5, 0.5]], "relaxed_in": "r²SCAN", "starting_structure": "a calculated one from the Materials Project"}, "ground_state": {"method": "r²SCAN", "program": "dft", "energy_above_hull_meV_per_atom": 22, "magnetic_order": "none"}, "notes_on_the_results": {"notes": ["The bands are r²SCAN's, corrected by a fit to HSE06's own levels at 54 k-points. Near the edges the fit misses a point that is left out of it by about 1 meV, on average.", "The bands have a gap of 5.09 eV, against a gap of 4.26 eV in r²SCAN with spin–orbit coupling.", "Within 0.3 eV of their bottom, the conduction bands have minima at Γ (one valley).", "A null Seebeck coefficient at one doping is where the Fermi level would lie over 0.5 eV beyond the gap, which wasn't calculated.", "The remaining notes are on the crystal's structure and ground state.", "The crystal lies 22 meV per atom above another structure of this formula, one from OQMD in space group Pbca."]}, "run_times": {"this_property": ["r²SCAN+SOC single point with band energies, 3 runs (8 atoms, 4×4×4 k-mesh): from 5 s (bands at 8 k-points) to 8 s (bands at 10 k-points) on 4 vCPUs (AMD EPYC), summing to 19 s.", "r²SCAN+SOC single point with band energies (8 atoms, 4×4×4 k-mesh, bands at 70 k-points): 8 s on 16 vCPUs (AMD EPYC).", "Gaussian-process model of a hybrid's correction to the bands, 3 runs: 1 s each on 4 vCPUs, summing to 3 s.", "HSE06+SOC single point with band energies, 2 runs (8 atoms, 4×4×4 k-mesh, light settings): 30 s (bands at 20 k-points) and 40 s (bands at 26 k-points) on 16 vCPUs (AMD EPYC).", "BoltzTraP2, band interpolation and Boltzmann transport (8 atoms, 4 bands, 72 irreducible k-points): 4 s on 4 vCPUs (AMD EPYC).", "BoltzTraP2, band interpolation and search for valleys (8 atoms, 4 bands, 72 irreducible k-points): 3 s on 4 vCPUs (AMD EPYC).", "Together these used 23 vCPU-minutes."]}}